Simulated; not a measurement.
{"formula": "CaMg2CuAu4", "space_group": "R-3m", "property": "plasma frequency and Fermi velocity", "method": {"name": "r²SCAN", "program": "The DFT code and BoltzTraP2 26.3.1", "known_error": "In our tests on 28 metals, its plasma frequencies missed the measured ones by 13% in the median and were mostly too high, most of all in the magnets Fe and FeSn, at 1.7 and 2.6 times the measured."}, "notes": ["BoltzTraP2 interpolated the bands from 144 irreducible k-points. The sums over the Fermi surface are at 300 K, without spin–orbit coupling. The plasma frequency is Drude's, unscreened. All electrons are taken to have one mean free path λ, which isn't calculated. Correlations that make electrons heavier are left out."], "values": {"plasma_frequency_eV": 5.32, "rms_fermi_velocity_1e5_m_per_s": 8.39, "resistivity_times_mean_free_path_1e-16_ohm_m2": 15.5, "lowest_plasma_frequency_eV": 3.72, "highest_plasma_frequency_eV": 5.96, "resistivity_times_mean_free_path_along_best_axis_1e-16_ohm_m2": 12.7, "resistivity_times_mean_free_path_along_worst_axis_1e-16_ohm_m2": 28.1}, "structure": {"cell": {"a": 4.537, "c": 25.484}, "sites": [["Ca", "3a", 0, 0, 0], ["Mg", "6c", 0, 0, 0.2383], ["Cu", "3b", 0, 0, 0.5], ["Au", "6c", 0, 0, 0.1296], ["Au", "6c", 0, 0, 0.3981]], "relaxed_in": "r²SCAN", "starting_structure": "a calculated one from the Alexandria database"}, "ground_state": {"method": "r²SCAN", "program": "dft", "energy_above_hull_meV_per_atom": 89, "magnetic_order": "none"}, "notes_on_the_results": {"notes": ["The plasma frequency is 5.96 eV in the ab plane and 3.72 along c, with a root mean square of 5.32. On their own k-mesh, these sums have 0.29 states per eV and atom at the Fermi level.", "The resistivity times λ is 12.7 × 10⁻¹⁶ Ω m² in the ab plane and 28.1 along c, with a harmonic mean of 15.5."]}, "run_times": {"this_property": ["r²SCAN single point with band energies, 2 runs (8 atoms, 338 k-points): 16 s (bands at 58 k-points) and 24 s (bands at 144 k-points) on 4 vCPUs (AMD EPYC).", "r²SCAN single point with band energies (8 atoms, 338 k-points, bands at 320 k-points): 16 s on 16 vCPUs (AMD EPYC).", "BoltzTraP2, band interpolation and Boltzmann transport, 2 runs (8 atoms, 5 bands): 11 s (144 irreducible k-points) and 12 s (58 irreducible k-points) on 4 vCPUs (AMD EPYC).", "Together these used 8.5 vCPU-minutes."]}}